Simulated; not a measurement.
{"formula": "Al7BN8", "space_group": "Cm", "property": "a dopant's or impurity's charge states, levels and formation energy", "of": {"defect": "La on B's site"}, "series": ["Guests on B's site in Al7BN8 (Cm)", "La on B's site in different crystals"], "results": {"r²SCAN": {"method": {"name": "r²SCAN supercell at one k-point, searched from several starting structures in PBEsol, corrected for its size, and set against HSE06's band edges, with the energies of the states that are stable or nearly so from a larger supercell of 240 atoms", "program": "VASP 6.6.1 for the supercells and the alignment of the band edges, and our DFT code for the host's permittivities, gap in HSE06 and competing phases, with our own scripts for the search, the relaxations and the size correction", "known_error": "As it's run here, against 16 measured levels of s and p elements on a site (12 in Si or Ge), this method was 0.09 eV off on average, or 7% of the gap (34% at worst), where guessing mid-gap is 31% off. That passed our mark. It gave no value for 2 more. The tests of the method as it's run here weren't blind: the calculation, and our rules for which values count, were refined after results on those cases had been seen, though nothing was fitted to them. Localised holes have come out as much as 0.8 eV too deep, which for Zn in Ga₂O₃ was 108% of the measured depth. Formation energies were checked only for 8 interstitial 3d metals in Si, and were 0.43 eV (16%) from measured ones on average, and mostly too low.", "formation_energies": "They are VASP's, all raised by 0.03 eV, which is our DFT code's difference from it on single points at a charge of 0, each with its own elements. That is because VASP's PAW files here are lighter."}, "values": {"host_band_gap_in_HSE06_eV": 5.08, "stable_charges": [1, 0], "further_charges_may_be_stable": true, "transition_levels": [{"charges": "+1/0", "rests_on": "the carrier's orbital in the distorted cell without it, which avoids self-interaction", "above_valence_band_eV": 0.5, "below_conduction_band_eV": 4.59, "kind": "hole localised at the defect"}], "formation_energy_with_fermi_level_at_valence_band_top_eV": {"+1": -0.52, "0": -0.02}, "formation_energy_with_fermi_level_in_mid_gap_eV": -0.02, "growth_for_these_energies": {"favours_the_defect": "most", "chemical_potentials_from_elements_at_0_K_eV": {"La": -1.24, "B": -0.52}, "in_equilibrium_with": ["the phases into which the crystal would decompose, in its place", "solid BN from the Materials Project", "solid LaBN₂ from the Materials Project"]}, "unpaired_electrons": {"+1": 1, "0": 0}, "capture_of_a_carrier": {"charge_before": 1, "captures": "electron", "zero_phonon_line_eV": 4.59, "relaxation_energy_eV": 0.61, "mean_phonon_energy_meV": 83, "huang_rhys_factor": 7.3, "classical_barrier_to_nonradiative_capture_eV": 6.52, "emission_peak_if_radiative_eV": 3.98, "emission_width_at_300_K_eV": 0.55}}, "bader_charges": {"method": "Bader's partition of r²SCAN's density in our DFT code, on VASP's structures and spins, in units of e. They are usually much smaller than formal charges.", "doubt": "For this defect, or for many in silicon, our DFT code warned of the partition, or left some electrons in basins without a nucleus. So all these charges may be far off.", "by_the_cell's_charge": {"0": {"guest": 1.84, "atom_that_it_replaces": 2.16, "nearest_neighbours": [{"element": "N", "count": 4, "mean_charge": -2.34, "in_the_perfect_crystal": -2.41}]}, "−2": {"guest": 1.81, "atom_that_it_replaces": 2.16, "nearest_neighbours": [{"element": "N", "count": 4, "mean_charge": -2.35, "in_the_perfect_crystal": -2.41}]}}}, "second_code": {"method": "Our DFT code repeated the stable states in r²SCAN as single points on VASP's structures and spins, with its own PAW files and its own energies of the elements. It then searched each for a lower electronic state, with the spin free and the atoms held. The structures, the band edges, any change in a larger supercell and any hydrogen-like estimate are taken from the first calculation, so those aren't checked. For a localised carrier only the closed shell at its structure was repeated, since its energy is taken from that.", "levels_above_valence_band": {"(+1/0)": {"VASP_eV": 0.5, "dft_eV": 0.48, "difference_as_percent_of_the_gap": -0.3}}, "formation_energy_from_the_elements_in_mid_gap": {"VASP_eV": -0.77, "dft_eV": -0.74, "difference_as_percent": 4.2}, "search_by_charge": {"0": "It found no state more than 0.05 eV lower.", "−2": "It found no state more than 0.05 eV lower."}}}, "HSE06": {"method": {"name": "HSE06 supercell at one k-point, with the atoms relaxed from where r²SCAN left them after a search in PBEsol, and corrected for its size, with r²SCAN's changes of energy in a larger supercell of 240 atoms", "program": "Our DFT code, after the semilocal runs in VASP 6.6.1, with our own scripts for the search, the relaxations and the size correction", "known_error": "As it's run here, against 18 measured levels of s and p elements on a site (13 in Si or Ge), this method was 0.08 eV off on average, or 9% of the gap (36% at worst), and mostly too high, where guessing mid-gap is 32% off. That passed our mark. The tests of the method as it's run here weren't blind: the calculation, and our rules for which values count, were refined after results on those cases had been seen, though nothing was fitted to them. It usually binds a localised hole less deeply than the study in r²SCAN does."}, "values": {"stable_charges": null, "transition_levels": null}}, "DD-RSH-CAM": {"method": {"name": "DD-RSH-CAM supercell at one k-point, with the atoms relaxed from where r²SCAN left them after a search in PBEsol, and corrected for its size, with r²SCAN's changes of energy in a larger supercell of 240 atoms", "program": "Our DFT code, after the semilocal runs in VASP 6.6.1, with our own scripts for the search, the relaxations and the size correction", "known_error": "As it's run here, against 16 measured levels of s and p elements on a site (13 in Si or Ge), this method was 0.10 eV off on average, or 10% of the gap (42% at worst), and mostly too high, where guessing mid-gap is 31% off. That passed our mark. It gave no value for 2 more. The tests of the method as it's run here weren't blind: the calculation, and our rules for which values count, were refined after results on those cases had been seen, though nothing was fitted to them. Localised holes have come out over 1 eV too deep, which for Li in MgO is over 150% of the measured depth."}, "values": {"host_band_gap_eV": 5.89, "stable_charges": null, "transition_levels": [{"charges": "+2/+1", "above_valence_band_eV": 0.37, "below_conduction_band_eV": 5.52}, {"charges": "+1/0", "above_valence_band_eV": 0.69, "below_conduction_band_eV": 5.2}, {"charges": "0/-2", "above_valence_band_eV": null, "below_conduction_band_eV": null}], "capture_of_a_carrier": {"charge_before": 1, "captures": "electron", "zero_phonon_line_eV": 5.2, "relaxation_energy_eV": 0.8, "mean_phonon_energy_meV": 82, "huang_rhys_factor": 9.8, "classical_barrier_to_nonradiative_capture_eV": 6.08, "emission_peak_if_radiative_eV": 4.41, "emission_width_at_300_K_eV": 0.63}}}}, "agreement": "This defect has no settled list of stable charges in HSE06 or DD-RSH-CAM, so the functionals aren't compared on those, or on whether it has donor or acceptor levels. The one level that can be compared is (+1/0): r²SCAN and DD-RSH-CAM put it 10% and 12% of the way up their gaps, and differ by 2% of the gap. Levels that aren't settled in HSE06 and DD-RSH-CAM are left out of this comparison, and may differ more. These results aren't independent: the hybrids start from r²SCAN's structures and spins, or from each other's, and try no other charge, and r²SCAN takes HSE06's band edges.", "formation_energy_from_the_elements_in_mid_gap": {"about": "The guest comes from its element at 0 K, and any atom that it replaces returns to its own, so no compound limits their chemical potentials. The Fermi level is in the middle of HSE06's gap, and each method has its own lowest charge there. The elements have r²SCAN's structures and magnetic orders in each method, but for weak moments and moves worth under 0.05 eV, and any change that r²SCAN found in a larger supercell is added in each. Unless it's noted otherwise, the r²SCAN and rev-vdW-DF2 values are VASP's, shifted by our DFT code's difference from it on single points in r²SCAN. The HSE06 value comes from the same code and supercells as its levels, with no dispersion forces. The rev-vdW-DF2 value comes from single points in VASP on r²SCAN's structures and spins, at each charge within 0.5 eV of the lowest in r²SCAN. HSE06's and rev-vdW-DF2's formation energies haven't been checked against measurements.", "r²SCAN": {"program": "VASP, shifted towards our DFT code", "charge": 0, "energy_eV": -0.74}, "HSE06": {"no_value": "It isn't settled in this method."}, "rev-vdW-DF2": {"program": "VASP, shifted towards our DFT code", "charge": 0, "energy_eV": -0.32}, "agreement": {"on_the_sign": "they agree", "spread_eV": 0.42, "spread_as_percent_of_the_mean_size": 79}}, "explaining_quantities": {"about": "These are for the first supercell, and the charges that came out stable, except those whose energy is only an estimate. Each functional relaxes from the last one's structure, and stops once it's predicted to gain under 8 meV more (16 in r²SCAN, after its first step), so distances may be a few hundredths of an Å off its own minimum, or still the last one's. One k-point can split bonds that should be equal, by as much as 6% for a soft centre in a narrow gap, and so a splitting of that size doesn't show a real distortion. A guest's move off its site may be false too. Orbitals are Kohn–Sham ones at the supercell's one k-point, which misses the band edges, and count from that functional's own valence-band top with no correction for the cell's charge, so they aren't transition levels. The nearest atoms needn't all be bonded.", "host_band_edges_on_r²SCAN's_structure_with_the_mean_potentials_aligned": {"r²SCAN": {"valence_band_top_eV": 0.0, "conduction_band_bottom_eV": 4.35}, "HSE06": {"valence_band_top_eV": -0.65, "conduction_band_bottom_eV": 4.43}}, "host_static_permittivity_in_r²SCAN_principal_values": [8.9, 9.5, 9.6], "r²SCAN": {"moments_and_shares": "within VASP's atomic spheres", "nearest_atoms_of_the_replaced_atom_Å": {"N": [1.63, 1.68, 1.71, 1.71]}, "by_charge": {"+1": {"nearest_atoms_Å": {"N": [2.29, 2.3, 2.3, 2.38, 2.83]}, "guest_off_its_site_Å": 0.09, "largest_move_of_a_host_atom_Å": 0.69, "percent_of_the_trapped_carrier_on_the_guest": 14}, "0": {"nearest_atoms_Å": {"N": [2.3, 2.3, 2.31, 2.32, 2.85]}, "guest_off_its_site_Å": 0.11, "largest_move_of_a_host_atom_Å": 0.65, "the_cell's_moment_μB": 0, "highest_filled_orbital": {"eV": 0.03, "percent_on_the_guest": 11}, "lowest_empty_orbital": {"eV": 4.96, "percent_on_the_guest": 31}}, "-2": {"is_settled": false, "nearest_atoms_Å": {"N": [2.29, 2.31, 2.32, 2.34]}, "guest_off_its_site_Å": 0.07, "largest_move_of_a_host_atom_Å": 0.65, "the_cell's_moment_μB": 0, "highest_filled_orbital": {"eV": 2.89, "percent_on_the_guest": 0}, "lowest_empty_orbital": {"eV": 4.88, "percent_on_the_guest": 51}}}}, "HSE06": {"moments_and_shares": "Hirshfeld's and Voronoi's, in our DFT code", "nearest_atoms_of_the_replaced_atom_Å": {"N": [1.63, 1.68, 1.71, 1.71]}, "by_charge": {"0": {"is_settled": false, "nearest_atoms_Å": {"N": [2.31, 2.32, 2.32, 2.33, 2.84]}, "guest_off_its_site_Å": 0.11, "largest_move_of_a_host_atom_Å": 0.67, "the_cell's_moment_μB": 0, "highest_filled_orbital": {"eV": -0.04, "percent_on_the_guest": 6}, "lowest_empty_orbital": {"eV": 5.65, "percent_on_the_guest": 13}}, "-2": {"is_settled": false, "nearest_atoms_Å": {"N": [2.29, 2.31, 2.32, 2.33]}, "guest_off_its_site_Å": 0.07, "largest_move_of_a_host_atom_Å": 0.66, "the_cell's_moment_μB": 0, "highest_filled_orbital": {"eV": 3.09, "percent_on_the_guest": 0}, "lowest_empty_orbital": {"eV": 5.62, "percent_on_the_guest": 24}}}}, "DD-RSH-CAM": {"moments_and_shares": "Hirshfeld's and Voronoi's, in our DFT code", "nearest_atoms_of_the_replaced_atom_Å": {"N": [1.63, 1.68, 1.71, 1.71]}, "by_charge": {"+2": {"is_settled": false, "nearest_atoms_Å": {"N": [2.26, 2.26, 2.33, 2.39, 2.77]}, "guest_off_its_site_Å": 0.17, "largest_move_of_a_host_atom_Å": 0.76, "the_cell's_moment_μB": 0, "highest_filled_orbital": {"eV": -0.25, "percent_on_the_guest": 0}, "lowest_empty_orbital": {"eV": 2.01, "percent_on_the_guest": 11}}, "+1": {"is_settled": false, "nearest_atoms_Å": {"N": [2.29, 2.3, 2.31, 2.38, 2.82]}, "guest_off_its_site_Å": 0.09, "largest_move_of_a_host_atom_Å": 0.69, "the_cell's_moment_μB": 1, "moment_on_the_guest_μB": 0.08, "highest_filled_orbital": {"eV": -0.2, "percent_on_the_guest": 4}, "lowest_empty_orbital": {"eV": 2.27, "percent_on_the_guest": 9}}, "0": {"is_settled": false, "nearest_atoms_Å": {"N": [2.31, 2.32, 2.32, 2.33, 2.84]}, "guest_off_its_site_Å": 0.11, "largest_move_of_a_host_atom_Å": 0.67, "the_cell's_moment_μB": 0, "highest_filled_orbital": {"eV": -0.05, "percent_on_the_guest": 6}, "lowest_empty_orbital": {"eV": 6.56, "percent_on_the_guest": 14}}, "-2": {"is_settled": false, "nearest_atoms_Å": {"N": [2.29, 2.31, 2.32, 2.34]}, "guest_off_its_site_Å": 0.07, "largest_move_of_a_host_atom_Å": 0.66, "the_cell's_moment_μB": 0, "highest_filled_orbital": {"eV": 3.34, "percent_on_the_guest": 0}, "lowest_empty_orbital": {"eV": 6.52, "percent_on_the_guest": 26}}}}}, "structure": {"host": {"relaxed_in": "r²SCAN", "relaxed_by": "our DFT code", "cell": {"a": 9.766, "b": 6.092, "c": 7.183, "beta": 132.7}, "sites": [["Al", "2a", 0, 0, 0], ["Al", "2a", 0.0951, 0, 0.6771], ["Al", "2a", 0.5158, 0, 0.004], ["Al", "4b", 0.2637, 0.2519, 0.5113], ["Al", "4b", 0.3422, 0.2447, 0.1726], ["B", "2a", 0.5887, 0, 0.6741], ["N", "2a", 0.3234, 0, 0.0039], ["N", "2a", 0.4203, 0, 0.671], ["N", "2a", 0.7938, 0, 0.9766], ["N", "2a", 0.9055, 0, 0.6749], ["N", "4b", 0.0727, 0.2707, 0.5221], ["N", "4b", 0.1504, 0.2458, 0.1743]], "starting_structure": "an ordered model of a disordered alloy, made by putting other elements into a structure from the Materials Project or the Crystallography Open Database and relaxing it with the learned potential PET-OMat"}, "defect_in_r²SCAN": {"supercell_vectors_Å": [[9.766, 0.0, 0.005], [4.883, -9.137, 0.003], [-0.018, 0.0, -10.558]], "the_16_nearest_atoms_from_the_guest_by_charge_Å": {"+1": [["N", 0.61, 0.0, 2.21], ["N", 0.73, 1.93, -1.02], ["N", 0.73, -1.93, -1.02], ["N", -2.38, 0.01, 0.07], ["N", 2.83, 0.0, 0.08], ["Al", 2.44, 0.0, 1.94], ["Al", 0.0, -1.62, -2.69], ["Al", 0.0, 1.63, -2.69], ["Al", 2.55, 1.64, -0.86], ["Al", 2.56, -1.63, -0.86], ["Al", 0.0, -3.2, 0.06], ["Al", 0.0, 3.21, 0.06], ["Al", -2.64, 1.64, -0.84], ["Al", -2.65, -1.63, -0.84], ["Al", -2.57, 0.01, 1.95], ["Al", -0.01, -1.6, 2.85]], "0": [["N", 0.6, -0.01, 2.22], ["N", 0.71, 1.93, -1.04], ["N", 0.71, -1.94, -1.03], ["N", -2.32, 0.0, 0.05], ["N", 2.85, 0.0, 0.07], ["Al", 2.44, -0.01, 1.93], ["Al", 2.54, 1.63, -0.87], ["Al", -0.04, 1.62, -2.69], ["Al", 2.54, -1.64, -0.86], ["Al", -0.04, -1.63, -2.69], ["Al", -0.04, 3.19, 0.04], ["Al", -2.66, 1.58, -0.82], ["Al", -0.04, -3.2, 0.04], ["Al", -2.6, -0.01, 1.87], ["Al", -2.66, -1.59, -0.82], ["Al", -0.05, 1.59, 2.84]], "-2, not settled": [["N", 0.69, 0.06, 2.18], ["N", 0.73, 1.93, -1.05], ["N", 0.75, -1.9, -1.11], ["N", -2.34, 0.04, -0.03], ["N", 2.9, 0.03, 0.0], ["Al", 2.52, 0.03, 1.87], ["Al", -2.59, 0.04, 1.8], ["Al", 0.0, -3.16, -0.01], ["Al", -0.01, 1.64, -2.72], ["Al", 2.58, -1.59, -0.96], ["Al", 0.0, -1.58, -2.75], ["Al", 2.56, 1.66, -0.92], ["Al", 0.02, -1.54, 2.79], ["Al", -2.64, -1.55, -0.9], ["Al", -2.63, 1.62, -0.89], ["Al", 0.01, 1.66, 2.79]]}}}, "notes": {"on all the methods": ["Charges from +2 to −2 were calculated, in a supercell of 96 atoms whose images lie 9.8 Å apart. There, at one mean-value k-point, away from Γ, VASP relaxed 43 defect structures with PBEsol, and then, with r²SCAN, the best at each charge that the defect held. A relaxation stops, often at its first step in the second functional, once it is predicted to gain under 4 meV more in the first or 8 meV in the second (16 after its first step), and that gain is counted. One that runs out of steps may have up to 50 meV left. The size correction (after Kumagai and Oba) uses a static permittivity of 8.9 to 9.6 by axis. Of the structures in PBEsol, 20 began from random distortions, at charges of 0, −1 and −2. Where PBEsol left other forms near the best there, the lowest few were relaxed in r²SCAN too. That stage found no clearly lower state that is counted.", "An electron that might trap itself beside it wasn't sought.", "Every value leaves out spin–orbit coupling, which in r²SCAN hardly changes the host's gap.", "The host was relaxed with its symmetry kept. On a coarser k-mesh that both codes took, VASP's gap with the supercell's PAW files differs from our DFT code's in HSE06 by −0.005 eV (−0.1%), and in DD-RSH-CAM by −0.019 eV (−0.3%).", "DD-RSH-CAM's share of exact exchange comes from the electronic permittivity in r²SCAN, and wasn't made self-consistent. Fitted to the screening in the random-phase approximation on r²SCAN's bands, its inverse range is 1.45 Å⁻¹.", "The search can still miss a lower structure. In 91 settled defects of a random sample, twelve further random starting structures at each charge that they held lowered the least energy at some Fermi level by over 0.1 eV in 11, in r²SCAN's first supercell. The median of those falls was 0.4 eV (17% of the gap), and the largest 1.9 eV. Counting unstable charges too, 27 of 424 states fell by over 0.1 eV. This record's values include no such further random structures.", "To scale any error here, 0.1 eV is 2% of this crystal's gap in HSE06. The tests and other runs of ours that the methods' notes cite mostly used earlier builds of the programs."], "on r²SCAN": ["Aligned by the mean electrostatic potential, HSE06's valence-band top lies 0.65 eV below r²SCAN's, and its conduction-band bottom 0.08 eV above r²SCAN's, whose gap is 4.35 eV with the supercell's settings. Unless it is said below, a deep level stays put while those edges move, so its depth changes by that edge's shift.", "With r²SCAN, VASP also relaxed the states that are stable or nearly so in a larger supercell, of 240 atoms whose images lie 14.4 Å apart, and corrected them likewise. That changed their energies by −0.08 eV at +1 with the hole trapped, −0.22 eV at 0, −0.22 eV at −1 and −0.09 eV at −2. The results include those changes, while the structures are the first cell's. Any other charge takes the change of the nearest one that was repeated without a trapped carrier. Counting from the valence-band top, the first cell alone gave (+1/0) at 0.64 eV; (0/−2) at 4.89 eV. Not all of that is settled. A still larger cell might move (+1/0) and the formation energy by up to as much again, either way.", "At the level (+1/0) the hole is localised on a single N (one with 3 Al and 1 La neighbours). Its energy is taken from the orbital that it empties, in the distorted cell with that orbital filled, since r²SCAN would spread it out, and moves with the valence-band top from r²SCAN to HSE06.", "At a charge of 0, it has 4 N at 2.31 Å, where B had 4 N at 1.63 to 1.71 Å. At a charge of −2, it has 4 N at 2.29 to 2.34 Å, where B had 4 N at 1.63 to 1.71 Å. At a charge of +1 the defect has the localised hole. 52% of its orbital is on one N, with 14% on one La and 21% in all on three more N nearby. The first N's 3 bonds to Al, of 1.84 Å, lengthen by 0.06 Å, and its bond to La, of 2.32 Å, lengthens by 0.05 Å.", "These energies put the crystal 135 meV per atom above its competing phases of other formulas, so it is taken as level with them, which narrows the chemical potentials' range or fixes them.", "At a charge of +1 the defect can capture an electron from the conduction-band bottom, which frees 4.59 eV. The atoms then move, by 1.1 amu^½ Å in mass-weighted distance, and give 0.61 eV to phonons, so the emission peaks at 3.98 eV. That relaxation includes its change of −0.05 eV from the first supercell to the larger one in r²SCAN, since that cell changed the two charges' energies unequally. Of the first supercell's 0.66 eV, 0.23 eV is the correction for the cell's size, mostly for the ions' polarisation beyond it. The motion and its forces are only those within the cell. By the forces that set off that motion, the phonons' mean energy is 83 meV, and so the Huang–Rhys factor is 7.3. That makes the band 0.53 eV wide at half its height in the cold, and 0.55 eV at 300 K. The two states' parabolas cross 6.5 eV up, which is the classical barrier to capture without light. Any error in HSE06's gap passes into these energies. Stiff modes rule the phonons' mean energy, so the Huang–Rhys factor is a lower bound. The electron is taken from its band's edge, though by this method it first traps itself in this crystal, by perhaps 0.32 eV, which would lower the zero-phonon line by as much. In our tests of an earlier version of this method in GaN, emission peaks were 0.15 to 0.9 eV too low, or 4 to 26% of its gap.", "Where La has a partly filled d or f shell, its levels are less sure, since r²SCAN misplaces such a shell.", "At a charge of −2, but for the move of the conduction-band bottom to HSE06's, electrons are bound hardly more deeply than in the perfect crystal, if at all, and may lie on the host. So that charge isn't counted. Whether a charge more negative than 0 is stable isn't known, since that turns on an energy that this method can't give.", "These numbers aren't settled, and are only for information. With the Fermi level at the valence-band top, the formation energy came out at 4.99 eV at a charge of −1 and 9.89 eV at −2. Counted from the valence-band top, the runs put the level (0/−2) at 4.96 eV.", "N₂ is taken as no richer than at 1000 K and 1 bar, and all else is at 0 K. With the Fermi level less than 0.52 eV above the valence-band top its energy is below zero, so it would form until it had pushed the Fermi level back. No growth is in equilibrium with so unstable a crystal. When neutral it costs about nothing, so it mixes freely with the host.", "The supercell's shape and volume were held, and the strain around this La reaches its images, so the formation energies may be too high or too low.", "HSE06 often makes so wide a gap too narrow, by a few tenths of an eV or, in the widest, by over 2 eV, so levels may lie further from one edge or both than is given, and one just inside the true gap may be missed. The edges' error also passes into the formation energies of charged states, and of those with a shallow or localised carrier.", "The chemical potentials rest on energies at 0 K in r²SCAN, by our DFT code, of the elements, the host and any competing phases, each relaxed within its symmetry and searched for lower magnetic states in small cells. Those phases were picked from lists of known and predicted crystals by earlier calculations and learned potentials' estimates, so one may have been missed. Unmeasured cells that seem to be only the host with a little of the guest weren't counted.", "The formation energy depends only on the difference between the two chemical potentials, and other pairs may give the same.", "This La has its usual valence at a charge of 0, so at −2 the last electrons may be trapped on the host's atoms beside it.", "Only the nearest neighbours are listed, so longer bonds may be left out."], "on HSE06": ["Our DFT code then relaxed the perfect cell and six of the defect's structures in HSE06, on the same lattice. The perfect cell's atoms moved by up to 0.01 Å, which gained 0.01 eV, and the defect's structures were given the same moves beforehand. The valence-band top and the gap of 5.04 eV are HSE06's by our DFT code for the crystal's own cell, whose atoms were relaxed likewise, but on a k-mesh and with its symmetry kept. That narrowed the gap by 0.04 eV.", "At each structure's end our DFT code searched for a lower electronic state, with the net spin free. The atoms were held in that search, so it can miss a state that is lower only once they have moved. At a charge of +2 the state that counts is that search's, with opposed moments and no net spin, and lies 0.56 eV below the state with no net spin from which the search began, which is part of its gain on relaxing.", "With r²SCAN, VASP also relaxed the states that are stable or nearly so in a larger supercell, of 240 atoms whose images lie 14.4 Å apart, and corrected them likewise. That changed their energies by −0.08 eV at +1, −0.22 eV at 0, −0.22 eV at −1 and −0.09 eV at −2. HSE06 wasn't run in that cell, and its energies at those charges are given the same changes. A still larger cell might move a level by up to as much again, either way. Any other charge takes the change of the nearest one that was repeated without a trapped carrier. Where its own hole is spread and not trapped, that state takes the change of the one without it.", "Its levels in HSE06 aren't settled, since the study in r²SCAN, with self-interaction taken out, traps a hole on it, and the hybrid binds it less than that study does, and by under 0.6 eV if at all, starting from a structure from that study.", "Counting from the valence-band top, the study from r²SCAN's energies, in HSE06's gap of 5.08 eV on r²SCAN's structure, has (+1/0) at 0.50 eV; (0/−2) at 4.96 eV. That study's energy at a charge of +1 isn't plain r²SCAN's, whose self-interaction tends to spread a carrier. The trapped hole's energy is taken from its orbital, as calculated in the same structure without that carrier. Not all of that study's levels are settled.", "These further numbers aren't settled. By HSE06's own states, at +2, +1, 0, −1 and −2, (+1/0) lies 0.11 eV above the valence-band top, and (0/−2) lies 0.25 eV below the conduction-band bottom."], "on DD-RSH-CAM": ["Our DFT code then relaxed the perfect cell and six of the defect's structures in DD-RSH-CAM, on the same lattice. The perfect cell's atoms hardly moved. The valence-band top and the gap of 5.89 eV are DD-RSH-CAM's by our DFT code for the crystal's own cell, whose atoms were relaxed likewise, but on a k-mesh and with its symmetry kept. That hardly changed the gap. DD-RSH-CAM's share of exact exchange falls from 100% at short range to 23% at long range, which is the inverse of the crystal's electronic permittivity, and is half way between at 0.3 Å.", "The study in r²SCAN has these doubts. At a charge of −2, but for the move of the conduction-band bottom to HSE06's, electrons are bound hardly more deeply than in the perfect crystal, if at all, and may lie on the host. So that charge isn't counted. Whether a charge more negative than 0 is stable isn't known, since that turns on an energy that this method can't give. The hybrid started only from its structures, so a level beside a charge of −2 isn't settled here either.", "At each structure's end our DFT code searched for a lower electronic state, with the net spin free. The atoms were held in that search, so it can miss a state that is lower only once they have moved. At a charge of +2 the state that counts is that search's, with opposed moments and no net spin, and lies 1.07 eV below the state with no net spin from which the search began, which is part of its gain on relaxing.", "With r²SCAN, VASP also relaxed the states that are stable or nearly so in a larger supercell, of 240 atoms whose images lie 14.4 Å apart, and corrected them likewise. That changed their energies by −0.08 eV at +1, −0.22 eV at 0, −0.22 eV at −1 and −0.09 eV at −2. DD-RSH-CAM wasn't run in that cell, and its energies at those charges are given the same changes. A still larger cell might move a level by up to as much again, either way. Any other charge takes the change of the nearest one that was repeated without a trapped carrier. Where its own hole is spread and not trapped, that state takes the change of the one without it.", "As the Fermi level rises through the gap, the defect's charge seems to go from +2 to +1, then 0, then −2. (+2/+1) lies 0.37 eV above the valence-band top and 5.52 eV below the conduction-band bottom. (+1/0) lies 0.69 eV above the valence-band top and 5.20 eV below the conduction-band bottom. (0/−2) isn't settled, and came out 5.40 eV above the valence-band top and 0.49 eV below the conduction-band bottom. It takes more than one electron at once (negative U), and there the charge −1 lies 0.10 eV higher.", "Counting from the valence-band top, the study from r²SCAN's energies, in HSE06's gap of 5.1 eV, has (+1/0) at 0.50 eV; (0/−2) at 4.96 eV. That puts (+1/0) 4.59 eV and (0/−2) 0.13 eV below HSE06's conduction-band bottom. That study's energy at a charge of +1 isn't plain r²SCAN's, whose self-interaction tends to spread a carrier. The trapped hole's energy is taken from its orbital, as calculated in the same structure without that carrier. Not all of that study's levels are settled.", "At a charge of 0, it has 4 N at 2.32 Å, where B had 4 N at 1.63 to 1.71 Å. At a charge of +1, with one unpaired electron and 61% of the atoms' spin on one N, it has 4 N at 2.29 to 2.38 Å, where B had 4 N at 1.63 to 1.71 Å. At a charge of +2, it has 4 N at 2.26 to 2.39 Å, where B had 4 N at 1.63 to 1.71 Å, and 3 N atoms have moved 0.6 to 0.8 Å away from the defect's site. At a charge of −2, it has 4 N at 2.29 to 2.34 Å, where B had 4 N at 1.63 to 1.71 Å.", "The defect's own relaxation in DD-RSH-CAM gained 1.15 eV at +2, 0.02 eV at +1, 0.02 eV at 0, 0.02 eV at −1 and 0.02 eV at −2. With self-interaction taken out, the study in r²SCAN traps a hole 0.50 eV from the valence-band top, at a charge of +1. Methods can differ by half an eV or more on such a carrier, even on one structure.", "At a charge of +1 the defect can capture an electron from the conduction-band bottom, which frees 5.20 eV. The atoms then move, by 1.1 amu^½ Å in mass-weighted distance, and give 0.80 eV to phonons, so the emission peaks at 4.41 eV. Of that relaxation, 0.24 eV is the correction for the cell's size, mostly for the ions' polarisation beyond it. The motion and its forces are only those within the cell. By the forces that set off that motion, the phonons' mean energy is 82 meV, and so the Huang–Rhys factor is 9.8. That makes the band 0.60 eV wide at half its height in the cold, and 0.63 eV at 300 K. The two states' parabolas cross 6.1 eV up, which is the classical barrier to capture without light. Any error in DD-RSH-CAM's gap passes into these energies. Stiff modes rule the phonons' mean energy, so the Huang–Rhys factor is a lower bound. This hybrid's light, as it's calculated here, wasn't checked against measurement.", "Where La has a partly filled d or f shell, its levels are less sure, since its starting structures and spins come from semilocal functionals, and a hybrid too can misplace such a shell.", "The search can miss holes that are trapped on separate anions, and the hybrid was given a further start for them only where its notes say so, on one choice of atoms. So a state with several holes may lie lower than any here, by some tenths of an eV or more, which would move or add levels on the valence band's side.", "This La has its usual valence at a charge of 0, so at −2 the last electrons may be trapped on the host's atoms beside it.", "This La has no valence electron left to give once the defect's charge is 0, so at +2 the further holes are on the host's atoms.", "Only the nearest neighbours are listed, so longer bonds may be left out."]}, "run_times": ["HSE06 single point, with a search for lower states, in our DFT code (96 atoms): 156 s on 8 vCPUs (AMD EPYC).", "HSE06 relaxation, with a search for lower states, in our DFT code, 7 runs (96 atoms): 151 to 1,724 s each on 8 vCPUs (AMD EPYC, Intel Xeon).", "HSE06 band edges of the host in our DFT code (16 atoms): 18 s on 16 vCPUs (AMD EPYC).", "HSE06 relaxation of the host's own cell in our DFT code (16 atoms): 50 s on 8 vCPUs (AMD EPYC).", "HSE06 band edges of the host in our DFT code (16 atoms): 128 s on 8 vCPUs (Intel Xeon).", "DD-RSH-CAM single point, with a search for lower states, in our DFT code, 2 runs (96 atoms): 196 to 243 s each on 8 vCPUs (AMD EPYC).", "DD-RSH-CAM relaxation, with a search for lower states, in our DFT code, 7 runs (96 atoms): 151 to 3,108 s each on 8 vCPUs (AMD EPYC, Intel Xeon).", "DD-RSH-CAM band edges of the host in our DFT code (16 atoms): 27 s on 16 vCPUs (AMD EPYC).", "DD-RSH-CAM relaxation of the host's own cell in our DFT code (16 atoms): 93 s on 8 vCPUs (AMD EPYC).", "DD-RSH-CAM band edges of the host in our DFT code (16 atoms): 83 s on 8 vCPUs (AMD EPYC).", "r²SCAN single point, with a search for lower states, in our DFT code, 4 runs (96 atoms): 30 to 125 s each on 8 vCPUs (AMD EPYC, Intel Xeon).", "r²SCAN single point of a reference in our DFT code, 2 runs (4 to 12 atoms): 3 to 13 s each on 8 vCPUs (AMD EPYC, Intel Xeon)."]}